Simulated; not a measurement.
{"formula": "Ba4SiP4", "space_group": "P-43n", "property": "phonon spectrum", "method": {"name": "harmonic phonons by finite displacements in r²SCAN+rVV10", "program": "The DFT code for the forces and phonopy 4.13 for the interpolation, with our own scripts for the force constants and sums", "known_error": "In our tests of r²SCAN on insulators without moments, the highest optical frequency at Γ, without any longitudinal shift, was typically 1.3% from the measured one (91 crystals) and the entropy at 298 K 1.2% (62), with nine in ten within about 6 and 4%, but one soft polar mode was 30% too low."}, "notes": ["The force constants are from frozen waves at 2 distinct wavevectors, on a superlattice that is at least 18 Å across.", "The LO–TO splitting is from Born charges and ε∞ found by perturbation theory with r²SCAN.", "The optical frequencies at Γ are without the shift of the longitudinal modes.", "The sums over the modes are given whether or not the crystal survives to each temperature, and leave out anharmonicity and thermal expansion.", "An instability between the calculated wavevectors could be missed, as could a weak one to a uniform strain.", "The Debye temperature is that of a Debye spectrum with the same mean frequency, and can lie far from the usual one, which rests on the sound waves.", "The dispersion's lines are in the reciprocal axes of the conventional cell, and run from Γ up to the wave that doubles the primitive cell. A point with * is interpolated, which is least sure for the lowest branches, and can make a real mode imaginary. At ζ = 0 the longitudinal modes have their shift for that direction. Only the lowest and the highest modes are listed, and … stands for the rest.", "The remaining notes are on the crystal's structure and ground state.", "The gap in r²SCAN+rVV10 is typically 20 to 30% too narrow, by our tests."], "structure": {"cell": {"a": 13.02}, "sites": [["Ba", "8e", 0.1462, 0.1462, 0.1462], ["Ba", "24i", 0.093, 0.3538, 0.8668], ["Si", "2a", 0, 0, 0], ["Si", "6c", 0.25, 0.5, 0], ["P", "8e", 0.3984, 0.3984, 0.3984], ["P", "24i", 0.101, 0.3462, 0.6086]], "relaxed_in": "r²SCAN+rVV10", "starting_structure": "a calculated one from the Materials Project"}, "values": {"has_imaginary_modes": false, "highest_frequency_cm-1": 420, "optical_frequencies_at_gamma_cm-1": [40, 40, 40, 42, 42, 42, 51, 51, 51, 52, 52, 52, 62, 62, 62, 62, 62, 63, 63, 63, 63, 63, 63, 64, 64, 64, 65, 65, 65, 66, 66, 66, 66, 66, 67, 67, 68, 68, 68, 69, 69, 69, 71, 72, 72, 72, 73, 73, 73, 73, 76, 76, 76, 77, 77, 77, 81, 81, 83, 84, 85, 85, 85, 86, 86, 86, 87, 87, 87, 87, 87, 91, 91, 92, 92, 92, 94, 94, 94, 97, 97, 97, 97, 97, 99, 99, 104, 104, 111, 113, 115, 115, 115, 136, 136, 136, 140, 140, 140, 142, 142, 142, 143, 143, 143, 144, 144, 145, 145, 145, 147, 150, 150, 150, 151, 151, 151, 154, 154, 154, 154, 154, 154, 156, 156, 156, 158, 158, 158, 162, 162, 162, 165, 165, 165, 175, 175, 175, 176, 180, 180, 190, 190, 190, 197, 197, 197, 200, 200, 202, 202, 204, 204, 204, 208, 208, 213, 235, 235, 235, 236, 236, 236, 240, 240, 241, 241, 241, 242, 242, 242, 244, 244, 244, 246, 246, 246, 247, 248, 248, 248, 331, 334, 334, 338, 338, 338, 340, 341, 388, 388, 388, 390, 390, 390, 393, 393, 393, 396, 396, 396, 397, 397, 397, 399, 399, 401, 405, 405, 405, 416, 416, 416], "highest_longitudinal_frequency_at_gamma_cm-1": 420, "frequencies_at_zone_boundary_cm-1": {"R": [49, 49, 49, 49, 49, 49, 49, 49, 49, 49, 50, 50, 50, 50, 50, 50, 62, 62, 62, 62, 62, 62, 64, 64, 64, 64, 64, 64, 64, 64, 64, 64, 67, 67, 67, 67, 67, 67, 68, 68, 71, 71, 71, 71, 71, 71, 74, 74, 74, 74, 74, 74, 74, 74, 76, 76, 76, 76, 80, 80, 80, 80, 80, 80, 82, 82, 82, 82, 82, 82, 83, 83, 94, 94, 94, 94, 94, 94, 95, 95, 95, 95, 96, 96, 96, 96, 96, 96, 103, 103, 103, 103, 103, 103, 104, 104, 140, 140, 140, 140, 140, 140, 140, 140, 140, 140, 144, 144, 144, 144, 144, 144, 150, 150, 152, 152, 152, 152, 152, 152, 156, 156, 156, 156, 156, 156, 158, 158, 158, 158, 158, 158, 158, 158, 158, 158, 180, 180, 184, 184, 184, 184, 184, 184, 192, 192, 192, 192, 192, 192, 200, 200, 200, 200, 204, 204, 204, 204, 204, 204, 238, 238, 238, 238, 238, 238, 243, 243, 243, 243, 243, 243, 243, 243, 243, 243, 244, 244, 246, 246, 246, 246, 246, 246, 336, 336, 336, 336, 336, 336, 340, 340, 391, 391, 391, 391, 393, 393, 393, 393, 393, 393, 397, 397, 397, 397, 397, 397, 406, 406, 411, 411, 411, 411, 411, 411]}, "dispersion_cm-1": {"(ζ, 0, 0)": {"ζ = 0": [0, 0, 0, 40, 40, 40, 42, 42, 42, 51, 51, 51, 52, 52, 52, 62, 62, 62, 62, 62, 63, 63, 63, 63, 63, 63, 64, 64, 64, 65, 65, 65, 66, 66, 66, 66, 66, 67, 67, 68, 68, 68, "…", 399, 399, 401, 405, 405, 416, 416, 416, 420], "ζ = 1/4*": [13, 13, 29, 36, 36, 44, 44, 46, 46, 52, 52, 53, 54, 55, 55, 60, 60, 60, 60, 62, 62, 62, "…", 401, 406, 406, 415, 415, 417, 420], "ζ = 1/2*": [24, 24, 26, 26, 47, 47, 52, 52, 54, 54, 55, 55, 56, 56, 56, 56, 57, 57, 58, 58, 58, 58, 60, 60, 62, 62, 63, 63, 64, 64, "…", 398, 398, 401, 401, 408, 408, 413, 413, 418, 418]}, "(ζ, ζ, 0)": {"ζ = 0": [0, 0, 0, 40, 40, 40, 42, 42, 42, 51, 51, 51, 52, 52, 52, 62, 62, 62, 62, 62, 63, 63, 63, 63, 63, 63, 64, 64, 64, 65, 65, 65, 66, 66, 66, 66, 66, 67, 67, 68, 68, 68, "…", 399, 399, 401, 405, 405, 416, 416, 416, 420], "ζ = 1/4*": [18, 24, 37, 37, 39, 42, 43, 47, 51, 52, 53, 54, 55, 55, 57, 58, "…", 408, 414, 415, 415, 418], "ζ = 1/2*": [34, 37, 37, 37, 44, 45, 46, 46, 54, 56, 57, 57, 57, 57, 58, 59, 59, 59, 60, 60, "…", 405, 410, 412, 413, 413, 416]}, "(ζ, ζ, ζ)": {"ζ = 0": [0, 0, 0, 40, 40, 40, 42, 42, 42, 51, 51, 51, 52, 52, 52, 62, 62, 62, 62, 62, 63, 63, 63, 63, 63, 63, 64, 64, 64, 65, 65, 65, 66, 66, 66, 66, 66, 67, 67, 68, 68, 68, "…", 399, 399, 401, 405, 405, 416, 416, 416, 420], "ζ = 1/4*": [27, 27, 41, 41, 42, 44, 45, 46, 46, 53, 54, 54, 55, 55, 57, 58, 58, 58, 60, 60, 60, 62, 62, "…", 403, 407, 407, 414, 414, 414, 417], "ζ = 1/2": [49, 49, 49, 49, 49, 49, 49, 49, 49, 49, 50, 50, 50, 50, 50, 50, 62, 62, 62, 62, 62, 62, 64, 64, 64, 64, 64, 64, 64, 64, 64, 64, 67, 67, 67, 67, 67, 67, 68, 68, 71, 71, 71, 71, 71, 71, 74, 74, 74, 74, 74, 74, 74, 74, 76, 76, 76, 76, 80, 80, 80, 80, 80, 80, 82, 82, 82, 82, 82, 82, 83, 83, "…", 391, 391, 391, 391, 393, 393, 393, 393, 393, 393, 397, 397, 397, 397, 397, 397, 406, 406, 411, 411, 411, 411, 411, 411]}}, "density_of_states": {"bin_width_cm-1": 25, "percent_of_modes": [0, 3, 22, 16, 3, 9, 11, 6, 4, 11, 0, 0, 0, 4, 0, 7, 4]}, "mean_frequency_cm-1": 166, "mean_frequency_by_element_cm-1": {"Ba": 81, "Si": 324, "P": 211}, "debye_temperature_of_the_mean_frequency_K": 318, "widest_gap_cm-1": 82, "branch_groups": [{"branches": 96, "range_cm-1": [0, 116], "kinetic_energy_percent": {"Ba": 93}}, {"branches": 64, "range_cm-1": [136, 213], "kinetic_energy_percent": {"P": 84}}, {"branches": 24, "range_cm-1": [235, 249], "kinetic_energy_percent": {"P": 86, "Si": 13}}, {"branches": 8, "range_cm-1": [331, 341], "kinetic_energy_percent": {"P": 99}}, {"branches": 24, "range_cm-1": [388, 420], "kinetic_energy_percent": {"Si": 65, "P": 34}}], "zero_point_energy_meV_per_atom": 30.9, "vibrational_free_energy_meV_per_atom": {"50 K": 30, "100 K": 25, "200 K": 2, "298 K": -31, "600 K": -174, "1000 K": -424}, "vibrational_entropy_J_per_K_mol_atoms": {"50 K": 5.5, "100 K": 14.4, "200 K": 27.7, "298 K": 36.7, "600 K": 53.4, "1000 K": 66.0}, "isochoric_heat_capacity_J_per_K_mol_atoms": {"50 K": 9.3, "100 K": 16.3, "200 K": 21.6, "298 K": 23.2, "600 K": 24.5, "1000 K": 24.8}, "isochoric_specific_heat_at_298_K_J_per_g_K": 0.298, "mean_on_site_force_constant_N_per_m": {"Ba": 62, "Si": 193, "P": 94}, "rms_displacement_along_one_axis_at_298_K_Å": {"Ba": 0.109, "Si": 0.091, "P": 0.106}, "rms_displacement_along_one_axis_at_0_K_Å": {"Ba": 0.041, "Si": 0.049, "P": 0.056}}, "ground_state": {"method": "r²SCAN+rVV10", "program": "dft", "energy_above_hull_meV_per_atom": 0, "magnetic_order": "none"}, "notes_on_the_results": {"notes": ["The zone's boundary is listed only where a wave doubles the cell. The softest mode there has 88% of its kinetic energy on Ba."]}, "run_times": {"this_property": ["r²SCAN+rVV10 single point, 30 runs: from 35 s (72 atoms, 16 k-points) to 2.6 min (144 atoms, 2×2×2 k-mesh) on 16 vCPUs, summing to 43 min.", "r²SCAN DFPT permittivity and Born charges with their ground state (72 atoms, 3×3×3 k-mesh, further k-points of its own for the field's response): 1.9 min on 16 vCPUs (AMD EPYC).", "phonopy, phonon spectrum and thermal properties from given force constants (72 atoms): 10 s on 4 vCPUs (AMD EPYC).", "phonopy, phonon density of states from given force constants (72 atoms): 3 s on 4 vCPUs (AMD EPYC).", "phonopy, phonon dispersion from given force constants (72 atoms): 3 s on 4 vCPUs (AMD EPYC).", "Together these used 12 vCPU-hours."]}}